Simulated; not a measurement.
{"formula": "Y2Zn3", "space_group": "Fdd2", "property": "relaxed structure and formation energy", "method": {"name": "r²SCAN", "program": "dft", "known_error": "On alloys and other crystals with few anions or none in our tests, it missed measured formation enthalpies by 0.05 eV per atom and volumes by 1.5% on average. Its competing phases and elements may have used any of our builds. Put on one zero, their energies agreed within 0.13 meV per atom in nine of ten, but about one magnetic run in fifty ended in another state."}, "notes": ["A learned potential took the relaxation's first steps, and DFT finished it. No distortion of lower symmetry was looked for, except any that an order of spins or orbitals brings, so the crystal may be unstable against one.", "The hull is built from a list of measured and predicted phases of these elements, in the same method. Most of those were relaxed by a learned potential and then loosely by DFT, which in a few left the potential's cell as it was.", "In our tests the cohesive energies of 22 transition metals missed by 0.4 eV per atom on average, and a compound carries its elements' errors in proportion.", "The states at the Fermi level are averaged over about 0.1 eV.", "A label such as Zn1 counts that element's sites, in the structure's order.", "The formation energy is relative to hcp Y (ferromagnetic in r²SCAN, unlike the real metal; the moments lower that metal by about 40 meV per Y atom) and hcp Zn."], "caution": "Some of these results are doubtful; see the notes after them.", "structure": {"cell": {"a": 9.732, "b": 15.014, "c": 5.775}, "sites": [["Y", "16b", 0.0805, 0.199, 0], ["Zn", "8a", 0, 0, 0.2101], ["Zn", "16b", 0.0777, 0.1233, 0.5038]], "relaxed_in": "r²SCAN", "before_relaxation": {"source": "a calculated one from the Alexandria database", "space_group": "Fdd2", "cell": {"a": 9.985, "b": 14.862, "c": 5.811}, "sites": [["Y", "16b", 0.0806, 0.1977, 0], ["Zn", "8a", 0, 0, 0.1992], ["Zn", "16b", 0.0763, 0.1225, 0.5055]]}}, "values": {"formation_energy_eV_per_atom": -0.355, "energy_above_hull_meV_per_atom": 71, "cohesive_energy_eV_per_atom": 2.89, "band_gap_eV": 0.0, "states_at_fermi_level_per_eV_per_atom": 0.87, "unenhanced_sommerfeld_coefficient_mJ_per_K2_per_mol_of_atoms": 2.04, "density_g_per_cm3": 5.89, "volume_Å3_per_atom": 21.1, "magnetic_order": "ferromagnetic", "kind_of_order_is_decided_in_this_method": false, "net_moment_μB_per_formula_unit": 0.63, "dimensions_of_bonding": 3, "is_polar": true, "nearest_neighbours_Å": {"Zn–Zn": 2.55, "Y–Zn": 3.0}, "neighbours": {"Y": "10 Zn at 3.00 to 3.61 Å and 5 Y (2 at 3.60, 2 at 3.62 and 1 at 3.64 Å)", "Zn1": "4 Zn (2 at 2.55 and 2 at 2.62 Å) and 6 Y (2 at 3.22, 2 at 3.31 and 2 at 3.32 Å)", "Zn2": "4 Zn (1 at 2.55, 1 at 2.62 and 2 at 2.83 Å) and 6 Y at 3.00 to 3.12 Å"}, "lowest_mixture_of_other_formulas": [{"formula": "YZn2", "space_group": "Imma", "share_of_atoms": 0.6, "formation_energy_eV_per_atom": -0.453, "structure_is_by_analogy": true}, {"formula": "YZn", "space_group": "Pm-3m", "share_of_atoms": 0.4, "formation_energy_eV_per_atom": -0.385, "structure_is_from": "the Materials Project"}], "energy_above_that_mixture_meV_per_atom": 71}, "notes_on_the_results": {"notes": ["Another structure of this formula, one from Alexandria in space group Cmcm, lies 45 meV per atom below the crystal. That structure has a formation energy of −0.400 eV per atom and 21.4 Å³ per atom, and is listed with 10 atoms in its primitive cell. On its own mesh of k-points, that structure's gap is zero in r²SCAN.", "The magnetic order is undecided, since the lowest states are too close to rank with confidence. DFT often gives a metal weak moments that the real one lacks, so this one's may not be real."]}, "run_times": {"relaxation_and_ground_state": ["The learned potential PET-MAD, first guess at the structure, which DFT may not use (10 atoms): 17 s on 4 vCPUs (AMD EPYC).", "r²SCAN single point, 5 runs (10 atoms): from 22 s (189 k-points, light settings) to 61 s (189 k-points, spin-polarised, light settings) on 4 vCPUs (Intel Xeon), summing to 3.4 min.", "r²SCAN single point, 6 runs (spin-polarised): from 9 s (10 atoms, 189 k-points, light settings) to 37 s (10 atoms, 448 k-points) on 16 vCPUs, summing to 1.9 min.", "r²SCAN relaxation, 2 runs (10 atoms, 6 steps): 8 s (192 k-points) and 2.8 min (448 k-points, spin-polarised) on 16 vCPUs.", "r²SCAN single point with band energies (10 atoms, 448 k-points, bands at 198 k-points, spin-polarised): 36 s on 16 vCPUs (AMD EPYC).", "Together these used 1.7 vCPU-hours."]}}